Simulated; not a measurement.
{"formula": "BP", "space_group": "F-43m", "property": "sound speeds, the Debye temperature, and rough estimates of the thermal conductivity", "method": {"name": "Christoffel's equation for sound, starting from the crystal as relaxed in revPBE+D3", "program": "dft", "run_in": "revPBE+D3", "by_quantity": ["Debye temperature, longitudinal speed of sound, transverse speed of sound: revPBE+D3, from the elastic constants"], "in_general": "The elastic constants, from strained cells in the ground state's own method, give the speeds and the Debye temperature. Cahill's model gives the conductivity of a glass, and Slack's formula a rough one for the crystal, with no scattering calculated and the anharmonicity guessed from Poisson's ratio. In our test on 51 measured crystals, with r²SCAN's elastic constants, Slack's was typically off by a factor of 2.6, either way. The ground state's own program gives the stresses. Our own scripts fit the elastic constants to them, and apply the published formulas."}, "structure": {"cell": {"a": 4.485}, "sites": [["B", "4a", 0, 0, 0], ["P", "4c", 0.25, 0.25, 0.25]], "relaxed_in": "revPBE+D3", "starting_structure": "a measured one from the Crystallography Open Database"}, "values": {"longitudinal_sound_speed_of_a_polycrystal_in_km/s": 11.47, "shear_sound_speed_of_a_polycrystal_in_km/s": 7.49, "Debye_mean_of_the_sound_speeds_in_km/s": 8.18, "highest_sound_speed_in_any_direction_in_km/s": 12.0, "lowest_sound_speed_in_any_direction_in_km/s": 6.68, "acoustic_impedance_of_a_polycrystal_in_MRayl": 35.3, "Debye_temperature_from_the_elastic_constants_in_K": 1086, "least_lattice_thermal_conductivity_at_300_K_by_Cahill's_model_in_W/(m_K)": 1.67, "lattice_thermal_conductivity_at_300_K_by_Slack's_formula_in_W/(m_K)": 389.1}, "notes_on_the_results": {"notes": ["Sound, from the elastic constants by the DFT code's revPBE+D3: in a polycrystal 11.47 km/s lengthwise and 7.49 in shear, from a bulk modulus of 175 GPa, a shear modulus of 173 GPa and a density of 3.08 g/cm³. Its acoustic impedance is 35.3 MRayl.", "The three waves' speeds in km/s are 10.78, 8.09 and 8.09 along a. Over all directions they range from 6.68 to 12.00.", "Debye temperature: 1086 K, from a mean speed of 8.18 km/s, which is over the single crystal's directions and weights the slowest waves most.", "Cahill's model gives 1.67 W/(m K) at 300 K for the conductivity that its lattice would have as a glass, which is roughly the least that it could have.", "Slack's formula gives 390 W/(m K) at 300 K, for 2 atoms in the primitive cell and a Grüneisen parameter of 1.05, which is only guessed from Poisson's ratio, 0.13. No scattering of phonons was calculated."]}, "run_times": {"this_calculation": ["revPBE+D3 relaxation in a fixed cell for the elastic constants, 2 runs (2 atoms, 9×9×9 k-mesh, 3 steps): 3 s each on 4 vCPUs (Intel Xeon)."]}}